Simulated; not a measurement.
{"formula": "La2RuIrP2O2", "space_group": "P-4m2", "property": "Mössbauer parameters", "of": {"nucleus": "99Ru"}, "method": {"name": "r²SCAN", "program": "dft", "known_error": "In our tests its isomer shifts missed 11 measured ones by 0.06 mm/s on average, of a range of 1.9."}, "notes": ["The parameters are for atoms at rest. Velocities are for the γ ray of 89.4 keV. The coupling is eQVzz, for the excited level's tabulated quadrupole moment Q of +231 mb (Stone, IAEA, INDC(NDS)-0833, 2021).", "The isomer shift is against Ru metal, from the density at the nucleus by a straight line that is fitted to the measured shifts of 11 sites. Four of those are complex ions, which we calculated in salts of our own choice. We haven't compared this nucleus's calculated couplings with measured ones.", "Spin–orbit coupling is left out, which can move the gradients at and beside Ir. In our tests it moved some heavy elements' by next to nothing, and Bi's in Bi₂Se₃ by over half."], "structure": {"cell": {"a": 4.027, "c": 8.574}, "sites": [["La", "2g", 0, 0.5, 0.3552], ["Ru", "1a", 0, 0, 0], ["Ir", "1b", 0.5, 0.5, 0], ["P", "2g", 0, 0.5, 0.8605], ["O", "1c", 0.5, 0.5, 0.5], ["O", "1d", 0, 0, 0.5]], "relaxed_in": "r²SCAN", "starting_structure": "a calculated one from the Open Quantum Materials Database"}, "values": {"sites": {"Ru": {"isomer_shift_mm_per_s": -0.44, "quadrupole_coupling_mm_per_s": -0.01, "Vzz_1e21_V_per_m2": -0.078, "asymmetry": 0, "Vzz_axis": "along c"}}}, "ground_state": {"method": "r²SCAN", "program": "dft", "energy_above_hull_meV_per_atom": 0, "magnetic_order": "none"}, "notes_on_the_results": {"notes": ["By Löwdin's projections, Ru's d orbitals hold 7.50 electrons, and dxy + dx²−y² − (dxz + dyz)/2 − dz² is −0.34, with z along the axis of Vzz. These counts move charge from anions to cations, so they compare only between sites with like neighbours, and to about 0.03 electron. A positive imbalance makes Vzz more positive, but uneven p orbitals, which aren't counted, often outweigh it."]}, "run_times": {"this_property": ["r²SCAN single point with electric field gradients (8 atoms, 2,800 k-points): 27 s on 16 vCPUs (AMD EPYC).", "r²SCAN single point with electric field gradients (8 atoms, 1,280 k-points): 35 s on 4 vCPUs (AMD EPYC).", "r²SCAN single point (8 atoms, 576 k-points): 31 s on 4 vCPUs (AMD EPYC).", "Together these used 12 vCPU-minutes."]}}